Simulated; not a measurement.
{"formula": "Ag3Zn4", "space_group": "Immm", "property": "Bader charges", "method": {"name": "r²SCAN, with Bader's analysis of the density", "program": "our DFT code", "known_error": "In our tests on over 100 crystals, our DFT code's and VASP's mean charges of an element differed by 0.01 e in the median, and by about 0.3 e at most, in perchlorates, where our DFT code's match a calculation with all the electrons."}, "notes": ["Sites are numbered by element in the order of the structure's list, and are given only where an element's atoms differ by 0.05 e or more.", "A Bader charge is not an oxidation state: in a salt it's usually smaller, and in an alloy it also counts how the atoms share the space.", "Our own script averages the atoms' charges, and gives any maximum of the density on a bond between two like atoms of a non-metal or metalloid to those atoms.", "Electrons between the atoms, as in an electride, count as an atom's unless the density has a maximum there."], "caution": "The crystal's structure or ground state is in some doubt; see the notes after the results.", "structure": {"cell": {"a": 2.984, "b": 3.46, "c": 20.754}, "sites": [["Ag", "2a", 0, 0, 0], ["Ag", "4i", 0, 0, 0.1447], ["Zn", "4i", 0, 0, 0.2835], ["Zn", "4i", 0, 0, 0.4281]], "relaxed_in": "r²SCAN", "starting_structure": "a calculated one from the Alexandria database"}, "values": {"mean_charges_e": {"Ag": -0.3, "Zn": 0.23}, "charges_of_unlike_sites_e": {"Zn1": 0.17, "Zn2": 0.29}, "mean_basin_volumes_Å3": {"Ag": 17.7, "Zn": 13.5}}, "ground_state": {"method": "r²SCAN", "program": "our DFT code", "energy_above_hull_meV_per_atom": 29, "magnetic_order": "none"}, "notes_on_the_results": {"notes": ["The remaining notes are on the crystal's structure and ground state.", "Started from a learned potential's guess instead, DFT relaxes the crystal into another form, with space group I4/mmm and 15.28 Å³ per atom, which is 4 meV per atom lower.", "Another structure of this formula, one from OQMD in space group P6_3/m, lies 11 meV per atom below the crystal."]}, "run_times": {"this_property": ["Our DFT code, r²SCAN single point with Bader charges (7 atoms, 784 k-points): 27 s on 4 vCPUs (AMD EPYC)."]}}